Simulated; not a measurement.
{"formula": "Cs2VF6", "space_group": "Cmcm", "property": "band gap", "method": {"name": "HSE06, without phonons or spin–orbit coupling", "program": "dft", "known_error": "In our tests on 44 magnetic insulators of 3d metals, HSE06 missed the measured gap, mostly an edge of absorption, by 0.7 eV on average, and was usually too wide."}, "notes": ["HSE06's band edges were sought on its k-mesh, at points where the ground state's bands lie at or near their edges, and where its own levels pointed to a narrower gap. So a place that symmetry doesn't fix is usually taken from those bands, and is only rough.", "Excitations within a partly filled d shell can absorb light far below this gap.", "Coordinates of k are in the reciprocal axes of the conventional cell.", "The remaining notes are on the crystal's structure and ground state.", "r²SCAN+U can choose the wrong magnetic order, or give one to a crystal that really has none.", "A U can give moments to a compound with one d electron that really has none, as it does the metal SrVO₃, and VO₂, whose ions really pair."], "caution": "The crystal's structure or ground state is in some doubt; see the notes after the results.", "values": {"band_gap_eV": 3.41, "gap_type": "direct", "valence_top_at": "near k = (0.57, 0, 0)", "conduction_bottom_at": "near k = (0.57, 0, 0)", "least_direct_gap_eV": 3.41, "sizes_of_the_largest_moments_within_atomic_spheres_μB": {"V": 0.76}}, "structure": {"cell": {"a": 6.189, "b": 14.61, "c": 7.274}, "sites": [["Cs", "4c", 0, 0.0462, 0.25], ["Cs", "4c", 0, 0.7283, 0.25], ["V", "4c", 0, 0.3854, 0.25], ["F", "4c", 0, 0.2596, 0.25], ["F", "4c", 0, 0.5074, 0.25], ["F", "16h", 0.2182, 0.3823, 0.0708]], "relaxed_in": "r²SCAN+U (U = 1 eV on V)", "starting_structure": "a calculated one from the Materials Project"}, "ground_state": {"method": "r²SCAN+U", "program": "dft", "energy_above_hull_meV_per_atom": 0, "band_gap_eV": 1.46, "magnetic_order": "ferromagnetic", "kind_of_order_is_decided_in_this_method": false}, "notes_on_the_results": {"notes": ["Both edges belong to the majority spin.", "The conduction bands are as low at the zone-boundary point k = (0.5, 0.5, 0), to within 0.01 eV.", "The remaining notes are on the crystal's structure and ground state.", "The magnetic order is undecided, since the lowest states are too close to rank with confidence."]}, "run_times": {"this_property": ["HSE06 single point with band energies (18 atoms, 36 k-points, bands at 5 k-points, spin-polarised): 62 s on 16 vCPUs (Intel Xeon)."]}}